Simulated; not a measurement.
{"material": "amorphous Si₄O₅N₂", "defect": "H in place of O", "method": "These results are calculated by density functional theory, in the hybrid HSE06 unless a key names another functional. The film is modelled by 6 periodic cells, with no surface, which were chosen from 32 for a low energy, a wide gap and few dangling bonds. First learned NEP potentials quenched them from the melt at about 4 K/ps and a chosen density, with springs against gas molecules, and the learned PET-MAD-S 1.6 annealed those. r²SCAN then aged each by keeping whichever of over 100 local disturbances lowered it, and r²SCAN+rVV10 relaxed it to zero stress. Plain r²SCAN then relaxed its atoms once more. Each site is a random O atom of a cell. The film only relaxes about the defect, and isn't melted or annealed with it, so an impurity that was there during growth may be bonded otherwise. Our plane-wave PAW DFT code relaxed each charge at fixed volume and spin, first in r²SCAN (500 eV) from distorted starts and from the neighbouring charges' structures, and then in HSE06 (450 eV) from the best of those, at the k-point (¼, ¼, ¼), with Γ too for the band edges. Spin–orbit coupling and zero-point motion are left out. Charged cells have Kumagai and Oba's correction, and vertical levels that of Gake et al., both in our own code, with the film's dielectric constants from perturbation theory in r²SCAN, at Γ in one to three of its cells.", "known_error": "In our tests, mostly on vacancies, H and main-group guests in oxides and nitrides, a site's thermodynamic level in HSE06 moved by 0.05 eV in VASP at the same structures (root mean square), by 0.2 in a cell four times as large, and by 0.2 with 60% more starts, which moved a mean of six sites by 0.1. Most hardly moved, and a few by 1 eV or more. Those starts moved HSE06's vertical levels by 0.4 eV, and formation energies in both HSE06 and r²SCAN by 0.2, apart from two sites in Si₃N₄. Where we compared them, HSE06's gaps of such cells lay from about 1.5 eV under measured ones (SiO₂ and AlN) to about 1 over (Nb₂O₅), so whether a level near an edge is in a real film's gap isn't settled.", "check_against_measurements": "We found no measured level of an identified defect in an amorphous nitride. In HSE06, eleven vertical levels in amorphous oxides were 0.9 eV from measured absorption, photoemission and detrapping energies (root mean square), which misses our bar of 0.6, though an absorption also has the attraction that these leave out. The error in a change was 1.2 eV, against 2.1 for predicting none. HSE06's thermodynamic levels in two silicate glasses failed against redox potentials in melts: under 80% of pairs were in order, and changes were worse than predicting none. A melt compensates each charge and these cells don't, and the errors follow the defect's charge, by about 1 eV for each unit.", "warnings": ["Some of these results are doubtful; see the notes after them."], "definitions": "A level is the Fermi level at which two relaxed charges are equal in energy, whatever barrier lies between them. A vertical level keeps the atoms of its first charge, and has no attraction between electron and hole. Each method's edges are its own highest filled and lowest empty levels of the same cell with nothing added. They can be tail states, and they and the film's own traps can lie on the miscoordinated atoms that a fast quench leaves. U is the level at which a charge gains an electron less that at which it loses one. It is given only at sites where every carrier is on or beside the defect, so its mean needn't be the difference of the mean levels. A carrier counts as spread if under about half of it lies in a sphere of 15 atoms' volume. So small a cell can't hold a shallow, hydrogen-like state. A state with no unpaired electron is spin-restricted. Each method has its own state of each charge, which is the lowest that it found, except that one with a spread carrier has to be 0.7 eV lower to count, and one with a carrier trapped elsewhere 0.5 eV. Charges that weren't tried can be lower, as the film itself can trap further carriers. A bond is any contact within 0.45 Å of the covalent radii's sum that no third atom bridges at over 80°. Formation energies have the Fermi level at the method's own valence edge, and exchange atoms with H₂ molecules and O₂ molecules. They leave out what the glass itself gained, where undoing the defect shows a gain. An atom's spin or share is that in its Voronoi cell.", "charges_tried": ["+1", "0", "−1"], "site": "4 of 6", "place_angstrom": [6.32, 7.25, 3.83], "bonds_of_the_O_that_was_there_in_r2scan": "Si at 1.59, Si at 1.62 Å", "the_host_cells_atoms_by_number_of_bonds_in_r2scan": {"N": {"3": 20}, "O": {"2": 50}, "Si": {"4": 40}}, "structure_before_relaxing_made_from_the_r2scan_host": {"lattice_angstrom": [[11.634, 0.081, 0.13], [0.072, 10.887, 0.218], [0.131, 0.229, 11.407]], "positions_angstrom": {"N1": [5.5, 7.4, 11.11], "N2": [5.78, 10.94, 4.86], "N3": [0.69, 7.97, 0.64], "N4": [2.12, 9.98, 9.23], "N5": [9.8, 7.62, 12.07], "N6": [10.91, 5.09, 2.33], "N7": [3.94, 0.5, 9.6], "N8": [4.57, 8.75, 9.26], "N9": [9.28, 4.69, 0.34], "N10": [4.95, 4.87, 10.03], "N11": [6.13, 4.45, 7.3], "N12": [11.59, 7.49, 3.46], "N13": [0.51, 0.34, 4.69], "N14": [11.84, 6.14, 11.01], "N15": [1.89, 5.86, 1.93], "N16": [-0.2, 3.01, 0.3], "N17": [7.74, 4.02, 9.64], "N18": [2.92, 6.78, 10.64], "N19": [6.68, 0.52, 10.71], "N20": [10.61, 3.16, 5.19], "O21": [3.92, 6.02, 3.93], "O22": [7.98, 4.08, 4.97], "O23": [8.92, 4.46, 7.3], "O24": [6.73, 4.95, 0.52], "O25": [9.63, 2.28, 8.35], "O26": [8.79, 9.92, 0.2], "O27": [10.57, 6.12, 5.68], "O28": [1.85, 9.17, 4.85], "O29": [2.54, 2.8, 7.56], "O30": [9.46, 2.97, 2.76], "O31": [3.2, 11.35, 3.69], "O32": [6.92, 0.56, 2.13], "O33": [2.06, 4.56, 9.42], "O34": [8.93, 7.74, 4.4], "O35": [6.54, 7.03, 8.44], "O36": [5.43, 2.13, 3.46], "O37": [8.08, 1.61, 4.38], "O38": [3.67, 5.8, 7.96], "O39": [4.35, 5.2, 1.32], "O40": [0.36, 2.37, 2.86], "O41": [11.3, 8.68, 9.73], "O42": [5.16, 6.63, 6.15], "O43": [5.59, 2.44, 9.02], "O44": [0.9, 9.08, 7.18], "O45": [1.57, 0.88, 11.17], "O46": [10.46, 4.46, 9.43], "O47": [3.73, 4.32, 5.83], "O48": [0.88, 5.04, 4.41], "O49": [5.04, 1.81, 0.3], "O50": [1.63, 2.74, 5.1], "O51": [3.3, 9.46, 11.58], "O52": [7.85, 8.63, 2.26], "O53": [4.09, 7.69, 2.33], "O54": [0.49, 4.34, 7.08], "O55": [3.92, 1.74, 5.64], "O56": [10.64, 1.11, 10.55], "O57": [4.25, 10.2, 7.05], "O58": [8.82, 10.91, 9.17], "O59": [4.41, 8.71, 4.84], "O60": [7.68, 6.39, 6.2], "O61": [1.29, 9.88, 2.48], "O62": [11.31, 11.01, 8.44], "O63": [7.36, 8.97, 9.81], "O64": [6.49, 8.84, 6.5], "O65": [10.79, 8.93, 5.56], "O66": [0.68, 2.49, 9.22], "O67": [7.64, 2.49, 0.63], "O68": [10.43, 9.51, 2.14], "O69": [8.31, 6.04, 2.57], "Si70": [7.95, 4.17, 11.35], "Si71": [6.58, 1.28, 0.72], "Si72": [6.5, 7.27, 6.83], "Si73": [11.42, 4.7, 5.72], "Si74": [4.72, 7.48, 3.86], "Si75": [5.26, 1.36, 10.18], "Si76": [3.51, 6.12, 2.35], "Si77": [9.15, 8.89, 1.35], "Si78": [1.83, 10.48, 3.87], "Si79": [2.94, 2.93, 6.01], "Si80": [4.4, 1.12, 4.25], "Si81": [6.09, 8.05, 9.62], "Si82": [3.78, 10.1, 8.61], "Si83": [0.57, 9.61, 8.66], "Si84": [5.26, 9.67, 5.84], "Si85": [7.92, 10.36, 10.37], "Si86": [3.96, 8.17, 10.79], "Si87": [9.54, 5.86, 1.53], "Si88": [7.63, 4.78, 6.4], "Si89": [11.87, 8.76, 2.27], "Si90": [5.44, 5.73, 11.47], "Si91": [0.53, 9.64, 5.71], "Si92": [7.81, 7.39, 3.3], "Si93": [6.11, 3.98, 9.0], "Si94": [10.92, 4.71, 10.96], "Si95": [0.54, 5.82, 3.02], "Si96": [-0.7, 3.27, 1.98], "Si97": [10.08, 0.9, 9.03], "Si98": [10.47, 7.53, 4.8], "Si99": [3.39, 5.48, 9.53], "Si100": [2.67, 10.72, 10.69], "Si101": [0.36, 1.9, 10.71], "Si102": [11.21, 7.77, 11.09], "Si103": [0.3, 2.05, 4.48], "Si104": [6.72, 1.08, 3.67], "Si105": [1.36, 3.61, 8.29], "Si106": [9.04, 2.97, 4.35], "Si107": [9.17, 3.78, 8.72], "Si108": [1.47, 6.44, 0.34], "Si109": [4.63, 5.24, 6.79], "H110": [6.32, 7.25, 3.83]}}, "gap_in_hse06_ev": 5.61, "gap_in_r2scan_ev": 4.63, "levels": [{"charges": "+1/0", "above_valence_edge_in_hse06_ev": 4.03, "below_conduction_edge_in_hse06_ev": 1.58, "above_valence_edge_in_r2scan_ev": 3.31}, {"charges": "0/−1", "above_valence_edge_in_hse06_ev": 2.03, "below_conduction_edge_in_hse06_ev": 3.58, "above_valence_edge_in_r2scan_ev": 1.39}, {"charges": "+1/−1", "above_valence_edge_in_hse06_ev": 3.03, "below_conduction_edge_in_hse06_ev": 2.58, "above_valence_edge_in_r2scan_ev": 2.35}], "vertical_levels": [{"from_charge": "0", "to_charge": "+1", "above_valence_edge_in_hse06_ev": 1.22, "below_conduction_edge_in_hse06_ev": 4.39}, {"from_charge": "0", "to_charge": "−1", "above_valence_edge_in_hse06_ev": 5.82, "below_conduction_edge_in_hse06_ev": -0.21, "notes_on_hse06": ["Here it lies within the conduction band."]}], "u_by_charge_in_hse06_ev": {"0": -2.0}, "states_in_hse06": [{"charge": "+1", "unpaired_electrons": 0, "lowest_of_the_charges_tried_at_fermi_levels": "below 3.03 eV", "formation_energy_in_hse06_ev": 2.82, "formation_energy_in_r2scan_ev": 3.62, "correction_included_in_hse06_ev": 0.27, "bonds_of_the_added_H": "Si at 1.46 Å", "unpaired_electrons_tried_in_either_method": [0], "starts": {"HSE06": 1, "r²SCAN": 11}, "largest_force_ev_per_angstrom": 0.023, "relaxed_positions_of_atoms_that_moved_over_0.15_angstrom": {"N10": [4.93, 4.96, 10.15], "N19": [6.74, 0.66, 10.68], "O21": [3.2, 6.46, 4.18], "O28": [1.98, 9.11, 4.63], "O39": [4.47, 5.66, 1.63], "O43": [5.48, 2.55, 9.1], "O44": [1.13, 9.15, 7.11], "O53": [3.52, 8.08, 2.56], "O57": [4.41, 10.39, 7.15], "O59": [4.39, 8.81, 5.08], "O63": [7.24, 9.09, 9.77], "O65": [10.94, 8.88, 5.56], "O67": [7.56, 2.6, 0.74], "Si74": [3.33, 8.09, 4.19], "Si76": [3.35, 6.4, 2.5], "Si78": [1.83, 10.59, 3.69], "Si84": [5.35, 9.78, 5.95], "Si90": [5.41, 5.89, 11.59], "H110": [6.52, 7.18, 3.95]}}, {"charge": "0", "unpaired_electrons": 1, "carriers": "on or beside the defect", "formation_energy_in_hse06_ev": 6.85, "formation_energy_in_r2scan_ev": 6.93, "bonds_of_the_added_H": "Si at 1.45 Å", "atoms_with_most_spin": [{"atom": "Si74", "spin": 0.51, "from_the_added_atom_angstrom": 2.2, "bonds": "O at 1.62, O at 1.68, O at 1.69 Å"}, {"atom": "H110", "spin": 0.16}], "other_minima": [{"uncorrected_energy_over_this_in_hse06_ev": -0.21, "unpaired_electrons": 1, "carriers": "some trapped elsewhere in the film"}], "unpaired_electrons_tried_in_either_method": [1], "starts": {"HSE06": 2, "r²SCAN": 14}, "largest_force_ev_per_angstrom": 0.045, "relaxed_positions_of_atoms_that_moved_over_0.15_angstrom": {"O34": [9.07, 7.67, 4.42], "O52": [7.84, 8.5, 2.36], "O53": [3.76, 7.75, 2.22], "Si74": [4.58, 7.67, 3.69], "Si92": [7.92, 7.26, 3.4], "H110": [6.64, 7.01, 4.05]}}, {"charge": "−1", "unpaired_electrons": 0, "carriers": "on or beside the defect", "lowest_of_the_charges_tried_at_fermi_levels": "above 3.03 eV", "formation_energy_in_hse06_ev": 8.88, "formation_energy_in_r2scan_ev": 8.32, "correction_included_in_hse06_ev": 0.31, "bonds_of_the_added_H": "Si at 1.47 Å", "shortest_new_or_shortened_unbridged_contacts_between_the_films_cations": ["Si74–Si92 at 2.46 Å"], "unpaired_electrons_tried_in_either_method": [0, 2], "starts": {"HSE06": 1, "r²SCAN": 24}, "largest_force_ev_per_angstrom": 0.044, "relaxed_positions_of_atoms_that_moved_over_0.15_angstrom": {"N8": [4.56, 8.75, 9.47], "N15": [1.84, 5.69, 1.93], "O21": [4.29, 6.43, 3.49], "O24": [6.64, 4.75, 0.55], "O39": [4.27, 5.02, 1.23], "O47": [3.75, 4.38, 5.69], "O51": [3.29, 9.68, 11.56], "O53": [3.46, 7.53, 1.34], "O59": [4.67, 8.69, 4.84], "O67": [7.76, 2.39, 0.51], "Si74": [5.28, 7.74, 3.66], "Si76": [3.5, 6.13, 2.11], "Si86": [3.94, 8.16, 11.13], "H110": [5.23, 8.59, 2.46]}}], "notes_on_the_results": {"warnings": ["HSE06 often shares a hole between two O in silica, as at five of our six sites of Al there, where spin resonance finds it on one."]}}